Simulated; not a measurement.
{"series": "on amorphous SiO₂ with 4.1 OH per nm²: SiPh(OMe)₃ binds at O–H and loses L as HL", "what_changes": "which ligand L reacts", "about": "These values are gathered from the members' own records, and the series may have further members that aren't given here. A pair of members is compared in the methods that have both. The methods disagree on it if two put it in opposite orders, each by more than any stated margin, and it's otherwise too close to tell if one is within that margin. Signs are counted likewise. A percentage is null where the mean size is within the margin. Agreement between methods doesn't show that they're right.", "quantities": [{"quantity": "the barrier from the lowest earlier minimum on the surface to the saddle, in eV", "methods_and_checks": ["Plane-wave PAW DFT on slabs in the DFT code, with no zero-point terms. A learned potential proposed the structures, r²SCAN+rVV10 converged them, and any other method is a single point on those. This sort of step missed our check against measurements. Against 4 measured apparent activation energies, of silanes with silica's OH and of water with Al–CH₃, with zero-point terms added, r²SCAN+rVV10 was off by 0.27 eV on average (31% of their mean size), and too low in 2. On the same structures the error was 0.26 eV (30%) in HSE06-D3(BJ), 0.28 eV (33%) in rev-vdW-DF2, 0.48 eV (56%) in RPBE. Of 5 differences over 0.3 eV between those cases, r²SCAN+rVV10 had the right sign in 3, and was off by 0.45 eV (55%) on average. One reference was measured in supercritical CO₂, and one is our slope through two measured rates. No barrier of a metal precursor, or on a nitride, was checked. As a rough test of energies, one molecule's ligand exchanges in r²SCAN+rVV10 released this share of a whole cycle's measured heat, which includes the film's condensation: 72% for Al₂O₃. RPBE has no dispersion term, so can put a state that dispersion binds, as it does a large adsorbed molecule, far too high. The methods' agreement is therefore also counted without it."], "members": [{"member": "OMe", "note": "It lies at whichever site of one amorphous patch its own search chose, so a difference from another member can be that of their sites.", "r²SCAN+rVV10": 1.3, "HSE06-D3(BJ)": 1.47, "rev-vdW-DF2": 1.34, "RPBE": 1.69, "ωB97M-V": 1.36}, {"member": "Ph", "note": "It lies at whichever site of one amorphous patch its own search chose, so a difference from another member can be that of their sites.", "r²SCAN+rVV10": 1.7, "HSE06-D3(BJ)": 1.9, "rev-vdW-DF2": 1.64, "RPBE": 1.67, "ωB97M-V": 1.89}], "agreement": {"margin": 0.03, "all methods but RPBE": {"on_each_member's_sign": {"agree": 2, "disagree": 0}, "on_each_pair's_order": {"agree": 1, "disagree": 0}}, "all methods": {"on_each_member's_sign": {"agree": 2, "disagree": 0}, "on_each_pair's_order": {"agree": 0, "disagree": 0, "too_close_to_tell": 1}}, "HSE06-D3(BJ) against r²SCAN+rVV10": {"on_each_member's_sign": {"agree": 2, "disagree": 0}, "on_each_pair's_order": {"agree": 1, "disagree": 0}, "mean_difference": 0.185, "mean_absolute_difference_as_percent_of_the_mean_size": 12.3, "mean_absolute_difference_in_changes_between_members_as_percent_of_their_mean_size": 7.5}, "rev-vdW-DF2 against r²SCAN+rVV10": {"on_each_member's_sign": {"agree": 2, "disagree": 0}, "on_each_pair's_order": {"agree": 1, "disagree": 0}, "mean_difference": -0.01, "mean_absolute_difference_as_percent_of_the_mean_size": 3.3, "mean_absolute_difference_in_changes_between_members_as_percent_of_their_mean_size": 25.0}, "ωB97M-V against r²SCAN+rVV10": {"on_each_member's_sign": {"agree": 2, "disagree": 0}, "on_each_pair's_order": {"agree": 1, "disagree": 0}, "mean_difference": 0.125, "mean_absolute_difference_as_percent_of_the_mean_size": 8.3, "mean_absolute_difference_in_changes_between_members_as_percent_of_their_mean_size": 32.5}, "RPBE against r²SCAN+rVV10": {"on_each_member's_sign": {"agree": 2, "disagree": 0}, "on_each_pair's_order": {"agree": 0, "disagree": 0, "too_close_to_tell": 1}, "mean_difference": 0.18, "mean_absolute_difference_as_percent_of_the_mean_size": 14.0, "mean_absolute_difference_in_changes_between_members_as_percent_of_their_mean_size": 105.0}}}, {"quantity": "the largest rise on the whole way from the reactants to the products, any desorption included, in eV", "methods_and_checks": ["Plane-wave PAW DFT on slabs in the DFT code, with no zero-point terms. A learned potential proposed the structures, r²SCAN+rVV10 converged them, and any other method is a single point on those. This sort of step missed our check against measurements. Against 4 measured apparent activation energies, of silanes with silica's OH and of water with Al–CH₃, with zero-point terms added, r²SCAN+rVV10 was off by 0.27 eV on average (31% of their mean size), and too low in 2. On the same structures the error was 0.26 eV (30%) in HSE06-D3(BJ), 0.28 eV (33%) in rev-vdW-DF2, 0.48 eV (56%) in RPBE. Of 5 differences over 0.3 eV between those cases, r²SCAN+rVV10 had the right sign in 3, and was off by 0.45 eV (55%) on average. One reference was measured in supercritical CO₂, and one is our slope through two measured rates. No barrier of a metal precursor, or on a nitride, was checked. As a rough test of energies, one molecule's ligand exchanges in r²SCAN+rVV10 released this share of a whole cycle's measured heat, which includes the film's condensation: 72% for Al₂O₃. RPBE has no dispersion term, so can put a state that dispersion binds, as it does a large adsorbed molecule, far too high. The methods' agreement is therefore also counted without it."], "members": [{"member": "OMe", "note": "It lies at whichever site of one amorphous patch its own search chose, so a difference from another member can be that of their sites.", "r²SCAN+rVV10": 1.3, "HSE06-D3(BJ)": 1.47, "rev-vdW-DF2": 1.34, "RPBE": 1.93, "ωB97M-V": 1.36}, {"member": "Ph", "note": "It lies at whichever site of one amorphous patch its own search chose, so a difference from another member can be that of their sites.", "r²SCAN+rVV10": 1.7, "HSE06-D3(BJ)": 1.9, "rev-vdW-DF2": 1.64, "RPBE": 1.92, "ωB97M-V": 1.89}], "agreement": {"margin": 0.03, "all methods but RPBE": {"on_each_member's_sign": {"agree": 2, "disagree": 0}, "on_each_pair's_order": {"agree": 1, "disagree": 0}}, "all methods": {"on_each_member's_sign": {"agree": 2, "disagree": 0}, "on_each_pair's_order": {"agree": 0, "disagree": 0, "too_close_to_tell": 1}}, "HSE06-D3(BJ) against r²SCAN+rVV10": {"on_each_member's_sign": {"agree": 2, "disagree": 0}, "on_each_pair's_order": {"agree": 1, "disagree": 0}, "mean_difference": 0.185, "mean_absolute_difference_as_percent_of_the_mean_size": 12.3, "mean_absolute_difference_in_changes_between_members_as_percent_of_their_mean_size": 7.5}, "rev-vdW-DF2 against r²SCAN+rVV10": {"on_each_member's_sign": {"agree": 2, "disagree": 0}, "on_each_pair's_order": {"agree": 1, "disagree": 0}, "mean_difference": -0.01, "mean_absolute_difference_as_percent_of_the_mean_size": 3.3, "mean_absolute_difference_in_changes_between_members_as_percent_of_their_mean_size": 25.0}, "ωB97M-V against r²SCAN+rVV10": {"on_each_member's_sign": {"agree": 2, "disagree": 0}, "on_each_pair's_order": {"agree": 1, "disagree": 0}, "mean_difference": 0.125, "mean_absolute_difference_as_percent_of_the_mean_size": 8.3, "mean_absolute_difference_in_changes_between_members_as_percent_of_their_mean_size": 32.5}, "RPBE against r²SCAN+rVV10": {"on_each_member's_sign": {"agree": 2, "disagree": 0}, "on_each_pair's_order": {"agree": 0, "disagree": 0, "too_close_to_tell": 1}, "mean_difference": 0.425, "mean_absolute_difference_as_percent_of_the_mean_size": 28.3, "mean_absolute_difference_in_changes_between_members_as_percent_of_their_mean_size": 102.5}}}, {"quantity": "the saddle's energy from the gas, in eV", "methods_and_checks": ["Plane-wave PAW DFT on slabs in the DFT code, with no zero-point terms. A learned potential proposed the structures, r²SCAN+rVV10 converged them, and any other method is a single point on those. This sort of step missed our check against measurements. Against 4 measured apparent activation energies, of silanes with silica's OH and of water with Al–CH₃, with zero-point terms added, r²SCAN+rVV10 was off by 0.27 eV on average (31% of their mean size), and too low in 2. On the same structures the error was 0.26 eV (30%) in HSE06-D3(BJ), 0.28 eV (33%) in rev-vdW-DF2, 0.48 eV (56%) in RPBE. Of 5 differences over 0.3 eV between those cases, r²SCAN+rVV10 had the right sign in 3, and was off by 0.45 eV (55%) on average. One reference was measured in supercritical CO₂, and one is our slope through two measured rates. No barrier of a metal precursor, or on a nitride, was checked. As a rough test of energies, one molecule's ligand exchanges in r²SCAN+rVV10 released this share of a whole cycle's measured heat, which includes the film's condensation: 72% for Al₂O₃. RPBE has no dispersion term, so can put a state that dispersion binds, as it does a large adsorbed molecule, far too high. The methods' agreement is therefore also counted without it."], "members": [{"member": "OMe", "note": "It lies at whichever site of one amorphous patch its own search chose, so a difference from another member can be that of their sites.", "r²SCAN+rVV10": -0.16, "HSE06-D3(BJ)": -0.17, "rev-vdW-DF2": -0.04, "RPBE": 1.93, "ωB97M-V": -0.17}, {"member": "Ph", "note": "It lies at whichever site of one amorphous patch its own search chose, so a difference from another member can be that of their sites.", "r²SCAN+rVV10": 0.24, "HSE06-D3(BJ)": 0.28, "rev-vdW-DF2": 0.27, "RPBE": 1.92, "ωB97M-V": 0.36}], "agreement": {"margin": 0.03, "all methods but RPBE": {"on_each_member's_sign": {"agree": 2, "disagree": 0}, "on_each_pair's_order": {"agree": 1, "disagree": 0}}, "all methods": {"on_each_member's_sign": {"agree": 1, "disagree": 1}, "on_each_pair's_order": {"agree": 0, "disagree": 0, "too_close_to_tell": 1}}, "HSE06-D3(BJ) against r²SCAN+rVV10": {"on_each_member's_sign": {"agree": 2, "disagree": 0}, "on_each_pair's_order": {"agree": 1, "disagree": 0}, "mean_difference": 0.015, "mean_absolute_difference_as_percent_of_the_mean_size": 12.5, "mean_absolute_difference_in_changes_between_members_as_percent_of_their_mean_size": 12.5}, "rev-vdW-DF2 against r²SCAN+rVV10": {"on_each_member's_sign": {"agree": 2, "disagree": 0}, "on_each_pair's_order": {"agree": 1, "disagree": 0}, "mean_difference": 0.075, "mean_absolute_difference_as_percent_of_the_mean_size": 37.5, "mean_absolute_difference_in_changes_between_members_as_percent_of_their_mean_size": 22.5}, "ωB97M-V against r²SCAN+rVV10": {"on_each_member's_sign": {"agree": 2, "disagree": 0}, "on_each_pair's_order": {"agree": 1, "disagree": 0}, "mean_difference": 0.055, "mean_absolute_difference_as_percent_of_the_mean_size": 32.5, "mean_absolute_difference_in_changes_between_members_as_percent_of_their_mean_size": 32.5}, "RPBE against r²SCAN+rVV10": {"on_each_member's_sign": {"agree": 1, "disagree": 1}, "on_each_pair's_order": {"agree": 0, "disagree": 0, "too_close_to_tell": 1}, "mean_difference": 1.88, "mean_absolute_difference_as_percent_of_the_mean_size": 942.5, "mean_absolute_difference_in_changes_between_members_as_percent_of_their_mean_size": 102.5}}}, {"quantity": "the adsorption energy, in eV", "methods_and_checks": ["Plane-wave PAW DFT on slabs in the DFT code, with no zero-point terms. A learned potential proposed the structures, r²SCAN+rVV10 converged them, and any other method is a single point on those. This sort of step missed our check against measurements. Against 4 measured apparent activation energies, of silanes with silica's OH and of water with Al–CH₃, with zero-point terms added, r²SCAN+rVV10 was off by 0.27 eV on average (31% of their mean size), and too low in 2. On the same structures the error was 0.26 eV (30%) in HSE06-D3(BJ), 0.28 eV (33%) in rev-vdW-DF2, 0.48 eV (56%) in RPBE. Of 5 differences over 0.3 eV between those cases, r²SCAN+rVV10 had the right sign in 3, and was off by 0.45 eV (55%) on average. One reference was measured in supercritical CO₂, and one is our slope through two measured rates. No barrier of a metal precursor, or on a nitride, was checked. As a rough test of energies, one molecule's ligand exchanges in r²SCAN+rVV10 released this share of a whole cycle's measured heat, which includes the film's condensation: 72% for Al₂O₃. RPBE has no dispersion term, so can put a state that dispersion binds, as it does a large adsorbed molecule, far too high. The methods' agreement is therefore also counted without it."], "members": [{"member": "OMe", "note": "It lies at whichever site of one amorphous patch its own search chose, so a difference from another member can be that of their sites.", "r²SCAN+rVV10": -1.46, "HSE06-D3(BJ)": -1.64, "rev-vdW-DF2": -1.38, "RPBE": 0.25, "ωB97M-V": -1.53}, {"member": "Ph", "note": "It lies at whichever site of one amorphous patch its own search chose, so a difference from another member can be that of their sites.", "r²SCAN+rVV10": -1.46, "HSE06-D3(BJ)": -1.62, "rev-vdW-DF2": -1.37, "RPBE": 0.25, "ωB97M-V": -1.53}], "agreement": {"margin": 0.03, "all methods but RPBE": {"on_each_member's_sign": {"agree": 2, "disagree": 0}, "on_each_pair's_order": {"agree": 0, "disagree": 0, "too_close_to_tell": 1}}, "all methods": {"on_each_member's_sign": {"agree": 0, "disagree": 2}, "on_each_pair's_order": {"agree": 0, "disagree": 0, "too_close_to_tell": 1}}, "HSE06-D3(BJ) against r²SCAN+rVV10": {"on_each_member's_sign": {"agree": 2, "disagree": 0}, "on_each_pair's_order": {"agree": 0, "disagree": 0, "too_close_to_tell": 1}, "mean_difference": -0.17, "mean_absolute_difference_as_percent_of_the_mean_size": 11.6, "mean_absolute_difference_in_changes_between_members_as_percent_of_their_mean_size": null}, "rev-vdW-DF2 against r²SCAN+rVV10": {"on_each_member's_sign": {"agree": 2, "disagree": 0}, "on_each_pair's_order": {"agree": 0, "disagree": 0, "too_close_to_tell": 1}, "mean_difference": 0.085, "mean_absolute_difference_as_percent_of_the_mean_size": 5.8, "mean_absolute_difference_in_changes_between_members_as_percent_of_their_mean_size": null}, "ωB97M-V against r²SCAN+rVV10": {"on_each_member's_sign": {"agree": 2, "disagree": 0}, "on_each_pair's_order": {"agree": 0, "disagree": 0, "too_close_to_tell": 1}, "mean_difference": -0.07, "mean_absolute_difference_as_percent_of_the_mean_size": 4.8, "mean_absolute_difference_in_changes_between_members_as_percent_of_their_mean_size": null}, "RPBE against r²SCAN+rVV10": {"on_each_member's_sign": {"agree": 0, "disagree": 2}, "on_each_pair's_order": {"agree": 0, "disagree": 0, "too_close_to_tell": 1}, "mean_difference": 1.71, "mean_absolute_difference_as_percent_of_the_mean_size": 117.1, "mean_absolute_difference_in_changes_between_members_as_percent_of_their_mean_size": null}}}, {"quantity": "the reaction energy, in eV", "methods_and_checks": ["Plane-wave PAW DFT on slabs in the DFT code, with no zero-point terms. A learned potential proposed the structures, r²SCAN+rVV10 converged them, and any other method is a single point on those. This sort of step missed our check against measurements. Against 4 measured apparent activation energies, of silanes with silica's OH and of water with Al–CH₃, with zero-point terms added, r²SCAN+rVV10 was off by 0.27 eV on average (31% of their mean size), and too low in 2. On the same structures the error was 0.26 eV (30%) in HSE06-D3(BJ), 0.28 eV (33%) in rev-vdW-DF2, 0.48 eV (56%) in RPBE. Of 5 differences over 0.3 eV between those cases, r²SCAN+rVV10 had the right sign in 3, and was off by 0.45 eV (55%) on average. One reference was measured in supercritical CO₂, and one is our slope through two measured rates. No barrier of a metal precursor, or on a nitride, was checked. As a rough test of energies, one molecule's ligand exchanges in r²SCAN+rVV10 released this share of a whole cycle's measured heat, which includes the film's condensation: 72% for Al₂O₃. RPBE has no dispersion term, so can put a state that dispersion binds, as it does a large adsorbed molecule, far too high. The methods' agreement is therefore also counted without it."], "members": [{"member": "OMe", "note": "It lies at whichever site of one amorphous patch its own search chose, so a difference from another member can be that of their sites.", "r²SCAN+rVV10": -1.02, "HSE06-D3(BJ)": -1.21, "rev-vdW-DF2": -0.95, "RPBE": 0.01, "ωB97M-V": -1.09}, {"member": "Ph", "note": "In RPBE another of its products lies lower. It lies at whichever site of one amorphous patch its own search chose, so a difference from another member can be that of their sites.", "r²SCAN+rVV10": -2.08, "HSE06-D3(BJ)": -2.09, "rev-vdW-DF2": -1.94, "RPBE": -1.26, "ωB97M-V": -2.09}], "agreement": {"margin": 0.03, "all methods but RPBE": {"on_each_member's_sign": {"agree": 2, "disagree": 0}, "on_each_pair's_order": {"agree": 1, "disagree": 0}}, "all methods": {"on_each_member's_sign": {"agree": 1, "disagree": 0, "too_close_to_tell": 1}, "on_each_pair's_order": {"agree": 1, "disagree": 0}}, "HSE06-D3(BJ) against r²SCAN+rVV10": {"on_each_member's_sign": {"agree": 2, "disagree": 0}, "on_each_pair's_order": {"agree": 1, "disagree": 0}, "mean_difference": -0.1, "mean_absolute_difference_as_percent_of_the_mean_size": 6.5, "mean_absolute_difference_in_changes_between_members_as_percent_of_their_mean_size": 17.0}, "rev-vdW-DF2 against r²SCAN+rVV10": {"on_each_member's_sign": {"agree": 2, "disagree": 0}, "on_each_pair's_order": {"agree": 1, "disagree": 0}, "mean_difference": 0.105, "mean_absolute_difference_as_percent_of_the_mean_size": 6.8, "mean_absolute_difference_in_changes_between_members_as_percent_of_their_mean_size": 6.6}, "ωB97M-V against r²SCAN+rVV10": {"on_each_member's_sign": {"agree": 2, "disagree": 0}, "on_each_pair's_order": {"agree": 1, "disagree": 0}, "mean_difference": -0.04, "mean_absolute_difference_as_percent_of_the_mean_size": 2.6, "mean_absolute_difference_in_changes_between_members_as_percent_of_their_mean_size": 5.7}, "RPBE against r²SCAN+rVV10": {"on_each_member's_sign": {"agree": 1, "disagree": 0, "too_close_to_tell": 1}, "on_each_pair's_order": {"agree": 1, "disagree": 0}, "mean_difference": 0.925, "mean_absolute_difference_as_percent_of_the_mean_size": 59.7, "mean_absolute_difference_in_changes_between_members_as_percent_of_their_mean_size": 19.8}}}]}